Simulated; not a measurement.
{"series": "Reductive elimination of H–X from W(O)HX3, in the gas", "what_changes": "the ligand X", "about": "These values are gathered from the members' own records, and the series may have further members that aren't given here. A pair of members is compared in the methods that have both. The methods disagree on it if two put it in opposite orders, each by more than any stated margin, and it's otherwise too close to tell if one is within that margin. Signs are counted likewise. A percentage is null where the mean size is within the margin. Agreement between methods doesn't show that they're right.", "quantities": [{"quantity": "the reaction's enthalpy at 298 K, in kJ/mol", "methods_and_checks": ["Single points, in Gaussian bases, on PBE0-D3(BJ) structures, with shared vibrational and spin–orbit terms. CCSD(T) is in a triple-zeta basis, with MP2's correction to quadruple zeta. A member may never have been made. The check that follows covers only the members that are marked as within it. On 16 measured enthalpies of reductive elimination (of H2, CH4, SiH4 or a halogen, mostly from groups 13 and 14), ωB97M-V is off by a mean of 11 kJ/mol (3.7%), and passes the marks that were set beforehand."], "members": [{"member": "W(O)HF3 (X = F)", "ωB97M-V": 181.9, "PBE0-D3(BJ)": 196.8, "r²SCAN-D4": 224.3, "ωB97M(2)": 186.5, "CCSD(T)": 178.1}, {"member": "W(O)HCl3 (X = Cl)", "note": "In ωB97M-V the broken-symmetry singlet (a mixture of spins, with ⟨S²⟩ = 0.55 in ωB97M-V) of WOCl2 is only 4 kJ/mol higher, which is too little to be sure of its spin.", "ωB97M-V": 138.6, "PBE0-D3(BJ)": 155.4, "r²SCAN-D4": 179.0, "ωB97M(2)": 157.6, "CCSD(T)": 148.6}, {"member": "W(O)HBr3 (X = Br)", "note": "In ωB97M-V the broken-symmetry singlet (a mixture of spins, with ⟨S²⟩ = 0.64 in ωB97M-V) of WOBr2 is only 9 kJ/mol higher, which is too little to be sure of its spin.", "ωB97M-V": 138.4, "PBE0-D3(BJ)": 160.9, "r²SCAN-D4": 181.4, "ωB97M(2)": 165.2, "CCSD(T)": 155.0}], "agreement": {"margin": 4.0, "all methods": {"on_each_member's_sign": {"agree": 3, "disagree": 0}, "on_each_pair's_order": {"agree": 2, "disagree": 0, "too_close_to_tell": 1}}, "PBE0-D3(BJ) against ωB97M-V": {"on_each_member's_sign": {"agree": 3, "disagree": 0}, "on_each_pair's_order": {"agree": 2, "disagree": 0, "too_close_to_tell": 1}, "mean_difference": 18.1, "mean_absolute_difference_as_percent_of_the_mean_size": 11.8, "mean_absolute_difference_in_changes_between_members_as_percent_of_their_mean_size": 17.5}, "r²SCAN-D4 against ωB97M-V": {"on_each_member's_sign": {"agree": 3, "disagree": 0}, "on_each_pair's_order": {"agree": 2, "disagree": 0, "too_close_to_tell": 1}, "mean_difference": 41.9, "mean_absolute_difference_as_percent_of_the_mean_size": 27.4, "mean_absolute_difference_in_changes_between_members_as_percent_of_their_mean_size": 6.0}, "ωB97M(2) against ωB97M-V": {"on_each_member's_sign": {"agree": 3, "disagree": 0}, "on_each_pair's_order": {"agree": 2, "disagree": 0, "too_close_to_tell": 1}, "mean_difference": 16.8, "mean_absolute_difference_as_percent_of_the_mean_size": 11.0, "mean_absolute_difference_in_changes_between_members_as_percent_of_their_mean_size": 51.0}, "CCSD(T) against ωB97M-V": {"on_each_member's_sign": {"agree": 3, "disagree": 0}, "on_each_pair's_order": {"agree": 2, "disagree": 0, "too_close_to_tell": 1}, "mean_difference": 7.6, "mean_absolute_difference_as_percent_of_the_mean_size": 6.6, "mean_absolute_difference_in_changes_between_members_as_percent_of_their_mean_size": 46.9}}}, {"quantity": "the saddle point's enthalpy over the separate reactants at 298 K, in kJ/mol", "methods_and_checks": ["Single points, in Gaussian bases, on PBE0-D3(BJ) structures, with shared vibrational and spin–orbit terms. CCSD(T) is in a triple-zeta basis, with MP2's correction to quadruple zeta. A member may never have been made. The check that follows covers only the members that are marked as within it. A check on 9 measured activation energies (of β-hydride elimination from alkyls of B, Al and Ga, and of the decay of SiH4, Si2H6 and GeH4) missed its marks, as only 5 gave a saddle in PBE0. With ωB97M-V added for such saddles, 9 of the same cases give one, and ωB97M-V is off by a mean of 10 kJ/mol (6.3%), and most on Si2H6, whose saddle lies under its products. Its changes between like molecules are 83% off, and too few are clear for a verdict."], "members": [{"member": "W(O)HF3 (X = F)", "ωB97M-V": 214.3, "PBE0-D3(BJ)": 218.0, "r²SCAN-D4": 229.1, "ωB97M(2)": 217.5, "CCSD(T)": 216.3}, {"member": "W(O)HCl3 (X = Cl)", "note": "The saddle is a singlet, and leads to products of that spin or to their complex. Reaching the triplet product needs a change of spin, and a saddle in that spin may lie lower. In ωB97M-V the broken-symmetry singlet (a mixture of spins, with ⟨S²⟩ = 0.55 in ωB97M-V) of WOCl2 is only 4 kJ/mol higher, which is too little to be sure of its spin.", "ωB97M-V": 163.6, "PBE0-D3(BJ)": 185.4, "r²SCAN-D4": 201.0, "ωB97M(2)": 174.4, "CCSD(T)": 173.1}], "agreement": {"margin": 4.0, "all methods": {"on_each_member's_sign": {"agree": 2, "disagree": 0}, "on_each_pair's_order": {"agree": 1, "disagree": 0}}, "PBE0-D3(BJ) against ωB97M-V": {"on_each_member's_sign": {"agree": 2, "disagree": 0}, "on_each_pair's_order": {"agree": 1, "disagree": 0}, "mean_difference": 12.8, "mean_absolute_difference_as_percent_of_the_mean_size": 6.7, "mean_absolute_difference_in_changes_between_members_as_percent_of_their_mean_size": 35.7}, "r²SCAN-D4 against ωB97M-V": {"on_each_member's_sign": {"agree": 2, "disagree": 0}, "on_each_pair's_order": {"agree": 1, "disagree": 0}, "mean_difference": 26.1, "mean_absolute_difference_as_percent_of_the_mean_size": 13.8, "mean_absolute_difference_in_changes_between_members_as_percent_of_their_mean_size": 44.6}, "ωB97M(2) against ωB97M-V": {"on_each_member's_sign": {"agree": 2, "disagree": 0}, "on_each_pair's_order": {"agree": 1, "disagree": 0}, "mean_difference": 7.0, "mean_absolute_difference_as_percent_of_the_mean_size": 3.7, "mean_absolute_difference_in_changes_between_members_as_percent_of_their_mean_size": 15.0}, "CCSD(T) against ωB97M-V": {"on_each_member's_sign": {"agree": 2, "disagree": 0}, "on_each_pair's_order": {"agree": 1, "disagree": 0}, "mean_difference": 5.75, "mean_absolute_difference_as_percent_of_the_mean_size": 3.0, "mean_absolute_difference_in_changes_between_members_as_percent_of_their_mean_size": 14.8}}}]}